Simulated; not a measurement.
{"material": "amorphous C₆₉N₁₃Si₁₁O₇ at 3.003 g/cm³", "nominal_atomic_percent": {"C": 69.0, "N": 13.0, "O": 7.0, "Si": 11.0}, "how_its_cells_were_made": "Learned potentials (NEPs) cooled 6 melts of about 101 atoms (starting temperature 4800 to 5500 K) at 11 to 710 K/ps, at the stated density. Of several coolings of each, the amorphous one of lowest energy was annealed by the learned potential PET-MAD. The amorphous ones were 5 from NEP89. VASP, in r²SCAN+rVV10 without spin, then relaxed each glass's atoms at 0 K. Springs hindered gas molecules from forming while it was hot, and O from bonding to C or H. The density is an input. So fast a quench leaves far more dangling bonds than a real film has, and the composition may really crystallise or unmix.", "caution": "Some of these results are doubtful; see the notes after them.", "remarks": ["Some of these results are doubtful; see the notes after them."], "cell": "Number 2 of 5. One cell's values scatter about the glass's.", "atoms_in_the_cell": {"C": 71, "N": 14, "O": 7, "Si": 11}, "structure": {"method": "A learned potential's quench, last relaxed in r²SCAN+rVV10 by our DFT code.", "cubic_cell_side_angstrom": 9.332, "positions_angstrom": {"C": [[7.28, 8.23, 1.11], [1.0, 2.88, 7.49], [1.35, 7.92, 2.36], [8.48, 9.28, 1.54], [0.57, 3.92, 1.55], [3.29, 1.0, 8.38], [1.01, 7.8, 9.3], [2.77, 0.78, 6.97], [3.03, 4.67, 6.2], [8.64, 0.3, 6.47], [5.15, 7.41, 2.78], [2.0, 2.17, 6.6], [2.58, 4.68, 0.77], [8.66, 1.14, 3.92], [4.11, 5.72, 6.61], [1.43, 6.46, 2.62], [3.6, 7.04, 6.07], [0.54, 7.03, 8.01], [1.8, 5.17, 6.86], [3.3, 3.24, 6.75], [1.92, 3.57, 1.27], [4.03, 5.78, 8.3], [2.41, 1.09, 1.74], [3.27, 3.38, 8.27], [5.59, 5.42, 6.16], [0.74, 8.83, 4.69], [5.32, 7.55, 4.42], [3.37, 6.97, 8.85], [0.15, 0.78, 5.21], [4.21, 8.03, 8.86], [5.48, 6.18, 8.44], [9.19, 7.84, 4.97], [7.27, 7.3, 6.32], [8.06, 0.21, 3.02], [2.97, 2.23, 9.02], [9.28, 0.25, 7.84], [8.39, 7.16, 1.23], [1.19, 1.99, 5.28], [1.8, 5.86, 1.21], [0.34, 5.26, 1.26], [2.45, 7.5, 6.71], [2.99, 0.01, 1.11], [3.65, 9.32, 9.22], [2.45, 2.28, 0.99], [6.27, 6.68, 5.34], [3.11, 8.11, 3.85], [7.52, 6.38, 7.34], [1.7, 8.78, 3.59], [0.84, 5.94, 3.71], [6.59, 8.52, 9.07], [1.95, 0.86, 3.1], [8.75, 6.14, 7.88], [9.08, 1.23, 8.8], [9.25, 2.54, 8.28], [2.69, 8.02, 1.61], [0.87, 8.53, 8.01], [2.26, 7.11, 0.47], [0.2, 8.13, 1.33], [8.49, 3.69, 8.6], [6.83, 8.98, 3.32], [3.69, 7.79, 2.68], [3.35, 4.59, 8.91], [3.95, 7.59, 4.9], [6.39, 5.44, 7.52], [6.3, 8.23, 2.29], [5.78, 9.08, 4.48], [1.62, 6.47, 7.22], [5.54, 7.54, 8.7], [2.07, 1.84, 4.05], [9.11, 4.75, 7.98], [2.03, 8.76, 7.05]], "N": [[8.85, 1.18, 0.85], [8.3, 8.19, 5.93], [5.86, 0.1, 5.92], [4.65, 0.64, 4.17], [1.14, 4.66, 4.11], [6.9, 2.59, 6.7], [7.91, 4.24, 5.16], [8.46, 5.89, 1.17], [8.82, 2.34, 3.45], [9.09, 6.61, 4.38], [3.05, 2.8, 3.82], [4.46, 2.69, 6.14], [6.71, 0.32, 8.51], [0.9, 4.27, 7.35]], "O": [[5.7, 2.95, 8.92], [5.8, 3.1, 3.98], [4.04, 5.19, 3.63], [4.94, 2.01, 1.86], [7.19, 3.24, 1.68], [5.13, 4.68, 1.38], [6.84, 5.4, 3.07]], "Si": [[5.3, 5.6, 2.67], [8.65, 2.67, 1.75], [6.04, 3.56, 5.54], [4.34, 1.0, 5.87], [6.94, 0.92, 6.92], [4.62, 2.12, 3.43], [6.83, 3.66, 8.02], [5.72, 3.21, 1.15], [0.01, 3.47, 4.69], [7.59, 5.71, 4.45], [2.85, 4.4, 4.34]]}}, "density": {"method": "It's an input.", "g_per_cm3": 3.0}, "pressure": {"method": "The static pressure at that density, in r²SCAN+rVV10 by our DFT code.", "known_error": "It was within 1.5 GPa of VASP's in 19 films. It depends on the quench, and isn't a prediction of a deposited film's stress.", "gpa": 9.6}, "thermal_conductivity": {"method": "Calculated by the harmonic theory of Allen and Feldman, in r²SCAN+rVV10 without spin, by our plane-wave PAW DFT code. That relaxed the cell's atoms again at its volume, to 0.003 eV/Å, and found its force constants by perturbation theory, at 500 eV and the k-point (¼, ¼, ¼). They were interpolated to 4×4×4 wavevectors. The long-ranged forces of the Born charges are left out in this cell, where the filled and empty levels at that k-point, which may be a defect's, lie within 0.5 eV, and the levels there are smeared by 0.05 eV. A mode's diffusivity sums its couplings to the others by the heat flux, and we gave that sum's delta function a Gaussian's standard deviation of 2.5 meV, which is four spacings of the lower half of the modes. The modes have Bose–Einstein statistics, and the structure is frozen at every temperature. Anharmonicity, the long free paths of sound waves, any electrons' heat and a film's interfaces are left out.", "known_error": "It failed its check, and can read far too low. For 17 films of silicon nitride, silicon and carbon at room temperature, it gave a median 0.7 of the measured value, and 0.4 to 1.0 for eight in ten. It told them apart no better than one constant does. Hydrogenated silicon came out at a third of the measured value, and a bulk diamond-like carbon at under a tenth. Three carbon films read 0.8 to 1.5 at room temperature, and 0.4 to 0.9 at 100 K.", "cautions": ["Some of these results are doubtful; see the notes after them."], "at_300_k_w_per_m_k": 1.6, "along_x_y_and_z_at_300_k_w_per_m_k": [1.41, 2.03, 1.36], "by_temperature_w_per_m_k": {"100 K": 0.433, "150 K": 0.777, "200 K": 1.1, "250 K": 1.37, "300 K": 1.6, "400 K": 1.93, "500 K": 2.14, "600 K": 2.28}, "notes_on_the_results": {"cautions": ["In this cell, halving or doubling the Gaussian changes the value at 100 K by 21%."]}}, "notes_on_the_results": {"caution": ["Some or all of this glass's cells have partly unmixed, into domains about as wide as a cell. So the values can depend on the cell's size, and needn't be a uniform glass's."], "remarks": ["1 of the 6 melts ended with crystallites or stacked layers, and is left out."]}, "run_times": ["r²SCAN+rVV10 relaxation, perturbation theory and Allen–Feldman sums in our DFT code (103 atoms): 374 s on 16 vCPUs (AMD EPYC)."]}